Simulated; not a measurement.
{"formula": "EuGdMg2", "space_group": "P4/mmm", "property": "magnetic ground state among collinear orders", "method": {"name": "r²SCAN", "program": "dft", "known_error": "On compounds whose moments are Eu's in our tests, it told rightly whether a magnet has a net moment or is an antiferromagnet in 40 of 65, gave a net moment to 25 of the 51 antiferromagnets, and gave moments to all 6 that have no magnetic order. Its competing phases and elements may have used any of our builds. Put on one zero, their energies agreed within 0.13 meV per atom in nine of ten, but about one magnetic run in fifty ended in another state."}, "notes": ["The moments are spins alone, and a site's is that within a sphere whose radius is about 0.4 of its atom's shortest bond.", "r²SCAN puts Eu's filled 4f levels too high, which narrows the gap of a compound of divalent Eu or closes it, and its volume can be 5% too small.", "r²SCAN can choose the wrong magnetic order in a metal."], "caution": "Some of these results are doubtful; see the notes after them.", "structure": {"cell": {"a": 3.897, "c": 7.972}, "sites": [["Eu", "1a", 0, 0, 0], ["Gd", "1b", 0, 0, 0.5], ["Mg", "2h", 0.5, 0.5, 0.2666]], "relaxed_in": "r²SCAN", "starting_structure": "a calculated one from the Alexandria database"}, "values": {"magnetic_order": "antiferromagnetic", "kind_of_order_is_decided_in_this_method": true, "net_moment_μB_per_formula_unit": 0.0, "site_moments_μB": {"Eu": [7.04, -7.04], "Gd": [7.51, -7.51]}, "list_of_orders": [{"order": "the ground state's order (spins opposed in half of the Eu–Eu pairs at 3.89 Å and all of the Eu–Gd pairs at 4.00 Å)", "energy_meV_per_magnetic_atom": -42}, {"order": "spins opposed in all of the Eu–Eu pairs at 3.89 Å and none of the Eu–Gd pairs at 4.00 Å", "energy_meV_per_magnetic_atom": -36}, {"order": "spins opposed in all of the Eu–Eu pairs at 3.89 Å and half of the Eu–Gd pairs at 4.00 Å", "energy_meV_per_magnetic_atom": -13.7}, {"order": "Eu opposed to Gd (spins opposed in none of the Eu–Eu pairs at 3.89 Å and all of the Eu–Gd pairs at 4.00 Å)", "energy_meV_per_magnetic_atom": -10.1}, {"order": "parallel spins", "energy_meV_per_magnetic_atom": 0}]}, "ground_state": {"method": "r²SCAN", "program": "dft", "energy_above_hull_meV_per_atom": 8}, "notes_on_the_results": {"notes": ["By their coarse meshes of k-points, the list's energies can be several meV off.", "Learned potentials relaxed some other structures of this formula and put them higher, and DFT didn't calculate them, so one may still be lower.", "Spins are opposed in half of the Eu–Eu pairs at 3.90 Å and in half of the Gd–Gd pairs at 3.90 Å. The spins form alternating (102) layers, 2.8 Å apart.", "This is the lowest state found from 11 collinear starts. The list's distances and energies, per Eu or Gd atom, are from rougher runs with fewer k-points, on the structure relaxed from parallel spins. With the two compared states relaxed and with the full k-points, this state lies 46 meV per Eu or Gd atom below parallel spins. The list leaves out further states, from −11.7 up.", "In its magnetic order, a distortion strains the crystal by up to 2.2%, which is averaged out in the structure that is given."]}}